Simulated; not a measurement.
{"formula": "In4Se3S2", "space_group": "C2/m", "property": "lattice thermal conductivity", "of": {"temperature_K": 300}, "method": {"name": "the phonons' Boltzmann equation with three-phonon, four-phonon and isotope scattering but none by electrons, and wave-like tunnelling between branches, on forces from r²SCAN+rVV10", "program": "The DFT code, phono3py 4.13 and FourPhonon 1.3, with our own scripts for the force constants", "known_error": "In our test on six metals, against the lattice's part in published calculations that have the electrons' scattering, three came within 15% and three were about 2 to 4 times too high, and four carbides and nitrides that we checked for their high values were 4 to 9 times too high."}, "notes": ["The crystal is taken as perfectly ordered, and any mixing of its elements on one kind of site, as in a solid solution, would usually lower the conductivity, and greatly if their masses differ widely.", "The conductivity is a mean over directions, for the perfect lattice as it is at 0 K, whether or not that survives to this temperature.", "The force constants were fitted to the forces in 158 randomly displaced supercells, without the long-range forces of Born charges, which need a gap.", "The strongest bonds set the cubic forces' share, which says little of a loosely held atom.", "The carriers' medians are weighted by the heat that each mode carries, and that of the free path needn't be the product of the other two. These medians follow whichever modes still carry the heat, so more scattering can raise them.", "The carriers' speed along a direction is only its part that way, and the figures that name no direction are of the mean.", "Branches are counted from the lowest at each wavevector.", "The phonons' mesh has 1,050 wavevectors, and a listed mode's share of the heat is that of all its equivalent wavevectors together. The modes nearest Γ also stand for the longer waves that the mesh misses, so their shares, and those of the lowest frequencies, depend on the mesh.", "Tunnelling between branches is in the conductivity, and is left out of the shares of the heat and of the medians.", "The grains' walls are taken to scatter every phonon. The values by axis within one grain have the bulk crystal's tunnelling.", "An element's sites are numbered in the order in which the structure lists them.", "The heat capacity and the diffusivity too are the vibrations' alone.", "The supercells' electrons are smeared by 0.2 eV, which weakens any anomaly that comes from the Fermi surface.", "Wavevectors q are in the reciprocal axes of the conventional cell."], "values": {"conductivity_W_per_m_K": 1.5, "conductivity_by_axis_W_per_m_K": {"a": 1.3, "b": 2.2, "c": 1.1}, "principal_conductivities_W_per_m_K": [0.94, 1.4, 2.2], "isotopically_pure_conductivity_W_per_m_K": 1.5, "conductivity_in_100_nm_grains_W_per_m_K": 1.2, "conductivity_by_axis_within_one_100_nm_grain_W_per_m_K": {"a": 0.99, "b": 1.7, "c": 0.84}, "frequency_below_which_heat_is_carried_in_100_nm_grains_cm-1": {"50%": 47, "90%": 116}, "percent_of_heat_by_the_lowest_three_branches_in_100_nm_grains": 63, "lattice_thermal_diffusivity_mm2_per_s": 0.92, "isochoric_heat_capacity_MJ_per_m3_K": 1.63, "heat_carriers": {"median_free_path_nm": 17, "median_speed_km_per_s": 1.8, "median_lifetime_ps": 8.1, "percent_of_heat_capacity_that_carries_half_the_heat": 0.92}, "heat_carriers_along_the_best_direction": {"median_speed_km_per_s": 1.5, "median_lifetime_ps": 6.9, "percent_of_heat_capacity_that_carries_half_the_heat": 0.74}, "heat_carriers_along_the_worst_direction": {"median_speed_km_per_s": 1.2, "median_lifetime_ps": 8.6, "percent_of_heat_capacity_that_carries_half_the_heat": 0.48}, "frequency_below_which_heat_is_carried_cm-1": {"50%": 37, "90%": 105}, "percent_of_heat_by_frequency_cm-1": {"0 to 20": 17, "20 to 40": 36, "40 to 60": 19, "60 to 80": 10, "80 to 100": 6, "100 to 120": 4, "120 to 140": 3, "over 140": 4}, "percent_of_heat_by_branch": {"1": 25, "2": 21, "3": 26, "4": 3, "5": 3, "6": 3, "7 to 27": 18}, "modes_that_carry_the_most_heat": [{"branch": 1, "at": "q = (0, 1/15, 0)", "equivalent_wavevectors": 2, "frequency_cm-1": 12, "speed_km_per_s": 2.1, "lifetime_ps": 150, "percent_of_heat": 3.4}, {"branch": 3, "at": "q = (1/5, 0, −1/7)", "equivalent_wavevectors": 2, "frequency_cm-1": 20, "speed_km_per_s": 3.5, "lifetime_ps": 58, "percent_of_heat": 3.2}, {"branch": 3, "at": "q = (1/5, 1/15, 0)", "equivalent_wavevectors": 4, "frequency_cm-1": 32, "speed_km_per_s": 3.9, "lifetime_ps": 20, "percent_of_heat": 2.6}, {"branch": 3, "at": "q = (0, 1/15, 0)", "equivalent_wavevectors": 2, "frequency_cm-1": 25, "speed_km_per_s": 4.3, "lifetime_ps": 26, "percent_of_heat": 2.5}, {"branch": 2, "at": "q = (1/5, 1/15, −1/7)", "equivalent_wavevectors": 4, "frequency_cm-1": 17, "speed_km_per_s": 2.1, "lifetime_ps": 70, "percent_of_heat": 2.5}, {"branch": 3, "at": "q = (0, 1/15, 1/7)", "equivalent_wavevectors": 4, "frequency_cm-1": 32, "speed_km_per_s": 3.8, "lifetime_ps": 19, "percent_of_heat": 2.4}, {"branch": 1, "at": "q = (1/5, 1/15, −1/7)", "equivalent_wavevectors": 4, "frequency_cm-1": 15, "speed_km_per_s": 1.9, "lifetime_ps": 70, "percent_of_heat": 2.0}, {"branch": 1, "at": "q = (1/5, 0, −1/7)", "equivalent_wavevectors": 2, "frequency_cm-1": 11, "speed_km_per_s": 1.9, "lifetime_ps": 99, "percent_of_heat": 1.8}], "heat_capacity_weighted_anharmonic_linewidth_percent_of_frequency": 3.0, "cubic_forces_at_classical_thermal_displacements_percent_of_harmonic": 24, "four_phonon_percent_of_heat_carrying_phonons_scattering": 10, "tunnelling_percent_of_conductivity": 10}, "structure": {"cell": {"a": 13.276, "b": 3.928, "c": 9.777, "beta": 120.74}, "sites": [["In", "4i", 0.2048, 0, 0.3176], ["In", "4i", 0.3993, 0, 0.1067], ["Se", "2a", 0, 0, 0], ["Se", "4i", 0.1943, 0, 0.7908], ["S", "4i", 0.3886, 0, 0.6094]], "relaxed_in": "r²SCAN+rVV10", "starting_structure": "a calculated one from the Alexandria database"}, "ground_state": {"method": "r²SCAN+rVV10", "program": "dft", "energy_above_hull_meV_per_atom": 57, "magnetic_order": "none"}, "notes_on_the_results": {"notes": ["The direction of the lowest principal value lies 15° from the normal to a and b.", "In r²SCAN+rVV10 the crystal has no gap, or one of under 0.1 eV. Heat that electrons carry, which is most of a good metal's, is left out, and so is their scattering of phonons. In our test, InAs, InSb and black phosphorus, whose calculated gaps are under 0.1 eV, came within 13% of their measured conductivities. Cu, TiC and θ-TaN came within 15% of the lattice's part in published calculations that have that scattering, but W was 4 times as high. Al was about 2 to 3.5 times as high as published even without it. TiN, HfN, TaC and NbC, which were checked for their high values, were 4 to 9 times as high as published lattice parts.", "The conductivity would be 12% higher without four-phonon scattering, and 1% lower in the relaxation-time approximation.", "Our own correction for the longest sound waves, which phono3py's mesh samples poorly, gives 11% of the conductivity.", "Tunnelling isn't calculated again for the mean values without four-phonon scattering, with one isotope of each element and in grains, but is held at 0.14 W/(m K).", "By the fitted force constants, the lowest optical mode at Γ is 58 cm⁻¹, moving the atoms mostly along a, with 76% of its kinetic energy on In (63% on In1 and 13% on In2), 12% on Se (12% on Se2) and 12% on S; and the lowest mode of the waves that double the cell, at q = (0, 0, 1/2), is 27 cm⁻¹, moving the atoms mostly along a, with 64% of its kinetic energy on In (33% on In1 and 31% on In2) and 29% on Se (20% on Se2). Under 40 cm⁻¹ the fit can be off by tens of cm⁻¹, and can hide a weak instability.", "A separate calculation of its harmonic spectrum, by frozen waves, found no imaginary mode at its own wavevectors."]}, "run_times": {"this_property": ["Drawing of randomly displaced supercells: 1 s on 4 vCPUs (Intel Xeon).", "r²SCAN+rVV10 single point, 162 runs: from 16 s (36 atoms, 18 k-points) to 66 s (45 atoms, 40 k-points) on 16 vCPUs (AMD EPYC), summing to 79 min.", "phono3py and FourPhonon, phonon Boltzmann transport with three-phonon scattering and randomly sampled four-phonon processes, after a fit of force constants to given forces (9 atoms, 1,050 three-phonon q-points): 5.1 min on 16 vCPUs (AMD EPYC).", "Together these used 22 vCPU-hours."]}}